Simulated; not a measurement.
{"step": "CH3C* → CH2C* + H*", "face": "C54-TiSi₂(131)", "about": "Part of a network of reactions for the thermal atomic layer deposition of TiSi2 on itself. The slab was cut from the crystal at rev-vdW-DF2's lattice (a = 4.805, b = 8.267, c = 8.541 Å), and is 7.5 Å thick, with its lowest 50% of atoms held and Si and Ti outermost. In rev-vdW-DF2 its surface energy is 10% above that of the lowest face that was tried, (111), at chemical potentials midway between those of the film's equilibria with its two neighbouring solids. In rev-vdW-DF2's tests of this slab with Cl, CO and an adatom, a finer k-mesh than the energies' moved an energy of adsorption by up to 0.01 eV (0.8%), a wider cell (where the site was the same) by 0.008 eV (0.5%), and more held layers by 0.01 eV (0.7%), where the percentages are of those energies' mean size. By rev-vdW-DF2's static energies this ending would take up more Si even at the film's Si-poor limit, so a lone fragment here binds to a face that would probably be partly covered. The film is taken to be this form of the crystal, though it may grow in another, or be amorphous.", "method": "Plane-wave PAW DFT in our DFT code. rev-vdW-DF2 made the structures and vibrations, from starts that learned potentials proposed, and r²SCAN+rVV10, optB88-vdW and RPBE are single points on those structures. optB88-vdW is close kin to rev-vdW-DF2, so their agreement shows little, and RPBE has no dispersion, so it binds large fragments too weakly. A star marks what is adsorbed. Each fragment is alone in its cell on a clean face, where a film that grows is crowded and rough. Energies are electronic, with no zero-point energy unless they say so. The slab is Ti24Si48, with its lowest 36 atoms held, in a cell of 1.11 nm² by 25 Å, with a dipole correction. Its k-mesh is 2×2 shifted for structures and 3×3 shifted for energies, which are extrapolated from a Gaussian smearing of 0.2 eV. Each energy had a search for lower electronic states. rev-vdW-DF2's also tested for a magnet, and the other methods have spin only where it found one. Wavenumbers are with the slab held still, so by the reduced mass the stretch of a bond to one of its atoms is too low, by up to about half where that atom is much the lighter. Reactants and products are each at their lowest found, and apart, from runs that aren't among those timed here. Atoms count as bonded within 1.22 times the sum of their covalent radii plus 0.1 Å, and hollows of different stacking aren't told apart.", "search": "The learned potential PET-MAD began 18 scans and 40 guesses with the bonds half made, and refined the lowest, which it also tried at 24 other places. Another learned potential climbed from 32 copies of the lowest tops. DFT tried 4 of the lowest paths, and a lower one may exist. Moves between sites and conformers are taken to be faster than the step. One calculator jumped between all these structures, which is the likely cause of any warning on its trajectory's energy.", "known_errors": ["Against 15 barriers of small molecules on Ru, Rh, Ir and NiAl, derived from measurements (three are those of functionals that match molecular beams, one of them RPBE), the mean absolute error was 0.41 eV (46% of the mean size) in rev-vdW-DF2, 0.50 (55%) in r²SCAN+rVV10, 0.35 (39%) in optB88-vdW and 0.16 (18%) in RPBE. On average rev-vdW-DF2 put the 7 from the gas 0.56 eV (77%) too low, the 5 splittings on the surface 0.29 eV (31%) too low and the 3 recombinations 0.28 eV (22%) too high. In rev-vdW-DF2, 29 differences between them of over 0.2 eV (0.87 on average) were 58% off, and 86% had the right sign. So rev-vdW-DF2 missed our pass mark (0.2 eV and 25%, with differences under 50% off and 85% right in sign). RPBE met it. Trends between faces are barely tested. No measured case had a halogen, a precursor or a large ligand, or was on Mo or a silicide.", "A random 162 steps were searched again on PET-MAD alone, about three times as hard and from another seed. In rev-vdW-DF2 its top was over 0.1 eV lower (about 14% of a typical barrier) in 24, and that much higher in 11. Only 10 of the lower ones were converged saddles that lead to the products, and those were at most 0.5 eV lower.", "As a test of the program alone, VASP made r²SCAN+rVV10 single points on the same structures for 1099 steps of smaller fragments without spin. Its barriers differed from our DFT code's by a mean 0.004 eV (0.6% of their mean size), and by at most 0.03."], "outcome": "The top is a saddle that was converged on DFT's forces, with a negative curvature along its mode. DFT relaxations from its two sides gave the structures before and after it. Those could stop at 0.05 eV/Å, so either may be a shelf and no true minimum.", "top_above_the_reactants_eV": {"rev-vdW-DF2": 0.55, "r²SCAN+rVV10": 0.55, "optB88-vdW": 0.61, "RPBE": 0.62, "range": "0.07 eV, 12% of their mean size (0.06 eV without RPBE)"}, "reaction_energy_eV": {"rev-vdW-DF2": 0.15, "r²SCAN+rVV10": 0.2, "optB88-vdW": 0.16, "RPBE": 0.22, "range": "0.07 eV, 38% of their mean size (0.05 eV without RPBE)", "signs": "agree"}, "rates": {"about": "By transition-state theory, at kT/h over the highest in free energy of the top and the two sides, with no tunnelling, diffusion or count of equivalent paths. Where two fragments meet, a constant is per site, and is to be multiplied by both coverages. The adsorbate's atoms vibrate harmonically on a rigid slab, with imaginary modes and those under 50 cm⁻¹ raised to that, which understates the entropy of what is loosely bound.", "°C": [200, 300, 400], "forward": {"rev-vdW-DF2_zero_point_change_to_the_top_eV": -0.13, "rev-vdW-DF2_prefactor_over_the_top_at_300_°C_per_s": "3.7e+12", "log10_rate_constant_per_s": {"rev-vdW-DF2": [8.0, 8.9, 9.4], "r²SCAN+rVV10": [8.0, 8.9, 9.5], "optB88-vdW": [7.4, 8.3, 9.0], "RPBE": [7.3, 8.3, 8.9], "range": [0.7, 0.6, 0.6], "range_without_RPBE": [0.6, 0.6, 0.5]}}, "backward": {"rev-vdW-DF2_zero_point_change_to_the_top_eV": -0.02, "rev-vdW-DF2_prefactor_over_the_top_at_300_°C_per_s": "6.9e+12", "log10_rate_constant_per_s": {"rev-vdW-DF2": [8.8, 9.5, 10.0], "r²SCAN+rVV10": [9.3, 10.0, 10.4], "optB88-vdW": [8.3, 9.1, 9.7], "RPBE": [8.8, 9.6, 10.1], "range": [1.0, 0.9, 0.7], "range_without_RPBE": [1.0, 0.9, 0.7]}}}, "in_rev-vdW-DF2": {"apart": {"CH3C*": "C to 1 Si and 2 Ti; C to 1 Ti; H to 1 Ti", "CH2C*": "C to 2 Si and 1 Ti; C to 1 Ti", "H*": "H to 2 Ti"}, "along_the_path": {"before": {"eV_against_the_top_on_the_structures_mesh": -0.34, "parting_C2–H4_Å": 1.16, "bonded": "C to 2 Si and 1 Ti; C to 1 Ti; H to 1 Ti"}, "top": {"eV_against_the_top_on_the_structures_mesh": 0.0, "parting_C2–H4_Å": 1.66, "bonded": "C to 2 Si and 1 Ti; C to 1 Ti; H to 1 Si and 1 Ti"}, "after": {"eV_against_the_top_on_the_structures_mesh": -0.09, "parting_C2–H4_Å": 2.31, "bonded": "C to 2 Si and 1 Ti; C to 1 Ti; H to 1 Si and 2 Ti"}}, "at_the_top": {"bonds_to_the_slab_Å": {"C1–Si(s)": [1.88, 1.89], "C1–Ti(s)": [2.23], "C2–Ti(s)": [2.43], "H4–Si(s)": [1.81], "H4–Ti(s)": [1.86]}, "own_bonds_Å": {"C1–C2": 1.41, "C2–H3": 1.1, "C2–H5": 1.1}, "bader_charge_e": -1.93, "bader_charges_e": {"C1": -1.54, "C2": -0.14, "H3": 0.02, "H4": -0.3, "H5": 0.03}, "work_function_eV": {"clean": 4.38, "with_it": 4.1}, "d_band_centre_of_the_bonded_atoms_when_clean_eV": 1.23, "largest_move_of_a_slab_atom_Å": 0.22, "wavenumbers_cm-1": "709i 199 306 406 427 515 579 858 1019 1066 1247 1402 1436 2964 3032", "structure_Å": "C1 0.00 0.00 1.04; C2 0.55 1.03 1.83; H3 -0.11 1.69 2.40; H4 1.25 2.27 0.96; H5 1.53 0.87 2.30; Ti(s) 0.53 1.46 -0.56; Si(s) 1.04 -1.21 0.03; Si(s) -1.64 0.02 0.11; Si(s) 2.13 3.35 -0.19"}}, "run_times": ["a search for a fragment's poses with the learned potential PET-MAD (77 atoms): 166 s on 16 vCPUs (AMD EPYC).", "a search for a step's saddles with the learned potential PET-MAD (77 atoms): 388 s on 16 vCPUs (Intel Xeon).", "rev-vdW-DF2 search for a saddle and its ends in our DFT code, with the learned potential PET-MAD choosing the steps, 2 runs (77 atoms): 375 to 470 s each on 16 vCPUs (AMD EPYC, Intel Xeon).", "rev-vdW-DF2 relaxation of a slab in our DFT code (72 atoms): 31 s on 16 vCPUs (AMD EPYC).", "rev-vdW-DF2 single point on a slab in our DFT code, with a search for lower electronic states, 3 runs (72 to 77 atoms): 14 to 344 s each on 16 vCPUs (AMD EPYC).", "r²SCAN+rVV10 single point on a slab in our DFT code, with a search for lower electronic states, 2 runs (72 to 77 atoms): 104 to 238 s each on 16 vCPUs (AMD EPYC, Intel Xeon).", "optB88-vdW single point on a slab in our DFT code, with a search for lower electronic states, 2 runs (72 to 77 atoms): 31 to 38 s each on 16 vCPUs (AMD EPYC).", "RPBE single point on a slab in our DFT code, with a search for lower electronic states, 2 runs (72 to 77 atoms): 40 to 55 s each on 16 vCPUs (AMD EPYC, Intel Xeon).", "searches for saddles and their ends with a learned potential, and not DFT (77 atoms): 15 s on one shared H100.", "rev-vdW-DF2 force constants of an adsorbate by finite differences in our DFT code (77 atoms): 397 s on 16 vCPUs (Intel Xeon)."]}